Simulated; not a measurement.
{"formula": "MgIn2N2", "space_group": "R-3m", "property": "surface energy and band edges", "of": {"face": "(1 0 -1 4)", "termination": "In, with N at 0.35 Å beneath it as cut"}, "method": {"name": "r²SCAN on a slab, with HSE06 for the band edges that are marked so", "program": "dft", "known_error": "In our tests on ten faces, ionisation energies were on average 0.4 eV off in HSE06 and 0.8 in r²SCAN, and up to 1.1 and 1.7 too low (MgO), and seven faces' affinities 0.3 and 0.4 eV off on average, and up to 0.9 and 1.2; the surface energy is untested."}, "notes": ["The slab is bare and stoichiometric. A learned potential (PET-OMat) chose its cut and starting positions, from which r²SCAN relaxed it, with its middle held. A reconstruction may have been missed."], "values": {"surface_energy_J_per_m2": 0.9, "ionisation_energy_eV": 4.05, "electron_affinity_eV": 3.47, "ionisation_energy_hse06_eV": 4.25, "electron_affinity_hse06_eV": 3.2, "gap_at_face_eV": 0.58, "tensile_surface_stress_averaged_over_directions_N_per_m": 1.0, "outer_atoms_move_out_from_slab_middle_A": {"In": -0.12}}, "structure": {"cell": {"a": 3.305, "c": 23.084}, "sites": [["Mg", "3a", 0, 0, 0], ["In", "6c", 0, 0, 0.4391], ["N", "6c", 0, 0, 0.2769]], "relaxed_in": "r²SCAN", "starting_structure": "a calculated one from the Alexandria database", "slab": {"atoms": 40, "thickness_A": 20.5, "surface_cell": {"a": 3.31, "b": 8.59, "gamma": 90.0}}}, "ground_state": {"method": "r²SCAN", "program": "dft", "energy_above_hull_meV_per_atom": 12, "magnetic_order": "none"}, "notes_on_the_results": {"notes": ["The cut breaks 7.0 In–N (2.22 Å) and 7.0 Mg–N (2.31 Å) bonds per nm², besides 14.1 Mg–In (3.10 Å) contacts, for the two new faces together.", "The remaining notes are on the crystal's structure and ground state.", "At its size, the gap in r²SCAN is typically 20 to 40% too narrow, by our tests, and can be under half the real one."]}, "run_times": {"this_property": ["The learned potential PET-OMat, first guess at the structure, which DFT may not use (5 atoms): 10 s on 4 vCPUs (AMD EPYC).", "The learned potential PET-OMat, screening and relaxations of candidate slabs, 3 runs (at most 128 atoms): from 22 s (1 face) to 2.7 min (13 faces) on 16 vCPUs (AMD EPYC), summing to 4.0 min.", "r²SCAN relaxation in a fixed cell (30 atoms, 10 k-points, cell with vacuum, 5 steps): 11 s on 16 vCPUs (Intel Xeon).", "r²SCAN single point (30 atoms, 36 k-points, cell with vacuum): 13 s on 16 vCPUs (AMD EPYC).", "r²SCAN single point (5 atoms, 504 k-points): 13 s on 4 vCPUs (Intel Xeon 6975P-C).", "r²SCAN relaxation in a fixed cell, 5 runs (cell with vacuum): from 8 s (15 atoms, 121 k-points, 2 steps) to 58 s (35 atoms, 55 k-points, 4 steps) on 16 vCPUs (AMD EPYC), summing to 2.2 min.", "r²SCAN relaxation in a fixed cell, 2 runs (10 atoms, cell with vacuum, 4 steps): 7 s (25 k-points) and 8 s (121 k-points) on 4 vCPUs (Intel Xeon 6975P-C).", "r²SCAN single point, 5 runs (cell with vacuum): from 10 s (25 atoms, 21 k-points) to 78 s (35 atoms, 119 k-points) on 16 vCPUs (AMD EPYC), summing to 2.8 min.", "r²SCAN single point, 5 runs: from 8 s (10 atoms, 49 k-points, cell with vacuum) to 62 s (5 atoms, 2,737 k-points) on 4 vCPUs, summing to 2.7 min.", "r²SCAN single point with band energies (40 atoms, 36 k-points, bands at 28 k-points, cell with vacuum): 38 s on 16 vCPUs (AMD EPYC).", "r²SCAN single point with band energies, 2 runs (5 atoms, bands at 1 k-point): 5 s (100 k-points) and 6 s (256 k-points) on 4 vCPUs (AMD EPYC).", "HSE06 single point with band energies (5 atoms, 256 k-points, bands at 3 k-points): 14 s on 16 vCPUs (AMD EPYC).", "HSE06 single point, 3 runs (cell with vacuum): from 17 s (10 atoms, 49 k-points) to 82 s (25 atoms, 21 k-points) on 16 vCPUs (AMD EPYC), summing to 2.2 min.", "Together these used 3.6 vCPU-hours.", "These runs were for 3 cuts of its faces together."]}}